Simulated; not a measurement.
{"formula": "Ni9InGe2", "space_group": "P4/mmm", "property": "Bader charges", "method": {"name": "r²SCAN, with Bader's analysis of the density", "program": "our DFT code", "known_error": "In our tests on over 100 crystals, our DFT code's and VASP's mean charges of an element differed by 0.01 e in the median, and by about 0.3 e at most, in perchlorates, where our DFT code's match a calculation with all the electrons."}, "notes": ["Sites are numbered by element in the order of the structure's list, and are given only where an element's atoms differ by 0.05 e or more.", "A Bader charge is not an oxidation state: in a salt it's usually smaller, and in an alloy it also counts how the atoms share the space.", "Our own script averages the atoms' charges, and gives any maximum of the density on a bond between two like atoms of a non-metal or metalloid to those atoms.", "Electrons between the atoms, as in an electride, count as an atom's unless the density has a maximum there."], "caution": "The crystal's structure or ground state is in some doubt; see the notes after the results.", "values": {"mean_charges_e": {"Ni": -0.11, "In": 0.55, "Ge": 0.21}, "charges_of_unlike_sites_e": {"Ni1": -0.2, "Ni2": -0.07, "Ni3": -0.06, "Ni4": -0.13}, "mean_basin_volumes_Å3": {"Ni": 11.1, "In": 13.8, "Ge": 12.4}}, "structure": {"cell": {"a": 3.593, "c": 10.749}, "sites": [["Ni", "1a", 0, 0, 0], ["Ni", "2e", 0, 0.5, 0.5], ["Ni", "2g", 0, 0, 0.3401], ["Ni", "4i", 0, 0.5, 0.1797], ["In", "1c", 0.5, 0.5, 0], ["Ge", "2h", 0.5, 0.5, 0.3365]], "relaxed_in": "r²SCAN", "starting_structure": "a calculated one from the Alexandria database"}, "ground_state": {"method": "r²SCAN", "program": "our DFT code", "energy_above_hull_meV_per_atom": 29, "magnetic_order": "ferromagnetic", "kind_of_order_is_decided_in_this_method": false}, "notes_on_the_results": {"notes": ["The remaining notes are on the crystal's structure and ground state.", "The magnetic order is undecided, since the lowest states are too close to rank with confidence. DFT often gives a metal weak moments that the real one lacks, so this one's may not be real."]}, "run_times": {"this_property": ["Our DFT code, r²SCAN single point with Bader charges (12 atoms, 784 k-points, spin-polarised): 49 s on 16 vCPUs (AMD EPYC)."]}}